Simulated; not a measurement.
{"formula": "CoNi6Zn", "space_group": "P4/mmm", "property": "Bader charges", "method": {"name": "r²SCAN, with Bader's analysis of the density", "program": "our DFT code", "known_error": "In our tests on over 100 crystals, our DFT code's and VASP's mean charges of an element differed by 0.01 e in the median, and by about 0.3 e at most, in perchlorates, where our DFT code's match a calculation with all the electrons."}, "notes": ["A Bader charge is not an oxidation state: in a salt it's usually smaller, and in an alloy it also counts how the atoms share the space.", "Our own script averages the atoms' charges, and gives any maximum of the density on a bond between two like atoms of a non-metal or metalloid to those atoms.", "Electrons between the atoms, as in an electride, count as an atom's unless the density has a maximum there.", "The remaining notes are on the crystal's structure and ground state.", "r²SCAN puts the magnetic metals Cr, Fe and Co too low in energy beside many of their compounds, so one that has been made can seem unstable, most of all where that element is among its competing phases.", "r²SCAN can give a metal moments that are too large, or that the real one lacks, and can choose the wrong order."], "values": {"mean_charges_e": {"Co": 0.24, "Ni": -0.09, "Zn": 0.3}, "mean_basin_volumes_Å3": {"Co": 10.3, "Ni": 10.9, "Zn": 10.5}}, "structure": {"cell": {"a": 3.505, "c": 7.032}, "sites": [["Co", "1a", 0, 0, 0], ["Ni", "1c", 0.5, 0.5, 0], ["Ni", "1d", 0.5, 0.5, 0.5], ["Ni", "4i", 0, 0.5, 0.244], ["Zn", "1b", 0, 0, 0.5]], "relaxed_in": "r²SCAN", "starting_structure": "a calculated one from the Alexandria database"}, "ground_state": {"method": "r²SCAN", "program": "our DFT code", "energy_above_hull_meV_per_atom": 5, "magnetic_order": "ferromagnetic"}, "run_times": {"this_property": ["Our DFT code, r²SCAN single point with Bader charges (8 atoms, 980 k-points, spin-polarised): 1.8 min on 4 vCPUs (AMD EPYC)."]}}